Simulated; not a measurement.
{"formula": "AuBiSb", "space_group": "P2_13", "property": "Bader charges", "method": {"name": "r²SCAN+rVV10, with Bader's analysis of the density", "program": "our DFT code", "known_error": "In our tests on over 100 crystals, our DFT code's and VASP's mean charges of an element differed by 0.01 e in the median, and by about 0.3 e at most, in perchlorates, where our DFT code's match a calculation with all the electrons."}, "notes": ["A Bader charge is not an oxidation state: in a salt it's usually smaller, and in an alloy it also counts how the atoms share the space.", "Our own script averages the atoms' charges, and gives any maximum of the density on a bond between two like atoms of a non-metal or metalloid to those atoms.", "Electrons between the atoms, as in an electride, count as an atom's unless the density has a maximum there.", "The values leave out spin–orbit coupling."], "structure": {"cell": {"a": 6.815}, "sites": [["Au", "4a", 0.01, 0.01, 0.01], ["Bi", "4a", 0.3714, 0.3714, 0.3714], ["Sb", "4a", 0.6235, 0.6235, 0.6235]], "relaxed_in": "r²SCAN+rVV10", "starting_structure": "a calculated one from the Alexandria database"}, "values": {"mean_charges_e": {"Au": -0.69, "Bi": 0.44, "Sb": 0.26}, "mean_basin_volumes_Å3": {"Au": 24.5, "Bi": 27.8, "Sb": 26.8}}, "ground_state": {"method": "r²SCAN+rVV10", "program": "our DFT code", "energy_above_hull_meV_per_atom": 0, "magnetic_order": "none"}, "run_times": {"this_property": ["Our DFT code, r²SCAN+rVV10 single point with Bader charges (12 atoms, 250 k-points): 36 s on 4 vCPUs (AMD EPYC)."]}}